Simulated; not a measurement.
{"reaction": "[Ru(H₂O)₆]³⁺ + C₇H₆N₂ ⇌ [Ru(C₇H₆N₂)(H₂O)₅]³⁺ + H₂O", "what": "Binding of C₇H₆N₂, to give Ru(III) with 1 × benzimidazole, at a net charge of +3", "ligand": {"name": "benzimidazole", "as_a_neutral_molecule": "C₇H₆N₂", "SMILES_without_its_movable_protons,_and_with_its_donors_numbered": "c12ccccc1[n-:1]c[n:2]2"}, "about": "An equilibrium in water at 25 °C and infinite dilution, of the sort that decides what wet etches, cleans and polishes dissolve and keep in solution. A complex here has one central atom, and is given in its lowest form found, with whatever number of bound waters that has. Ions and ligands are crossed to fill series, so many of these species would really precipitate, polymerise or react further, or form too slowly to be seen, and none of that is considered.", "series": ["Binding of C₇H₆N₂, to give M(III) with 1 × benzimidazole, at a net charge of +3", "Binding of L, with a charge of 0, to give Ru(III) with 1 × L, at a net charge of +3", "Binding of C₇H₆N₂, to give Ru(III) with n × benzimidazole, at a net charge of +3"], "method": {"solvent": "There are two models of the water, both inside a continuum. The fuller one gives each solute 12 explicit outer waters, beyond any that are bound to its centre. The other has no outer waters. The continuum has no hydrogen bonds, and hydrates small or highly charged ions too weakly, so without outer waters a reaction that neutralises charge is often too favourable by many powers of ten.", "structures": "The learned potential OrbMol-v2, with a cheap continuum and corrections from DFT, searched the number of bound waters, the donors, the protons' places, the shape and the conformation. The lowest forms were then relaxed in B3LYP-D4 by PySCF, in C-PCM water with SMD's radii, with def2-SVP on H to F, def2-TZVP on heavier atoms (less the main groups' f functions), and diffuse functions on N, chalcogens and halogens. They were ranked by their free energy in ωB97M-V, the main method, less 8 kJ/mol for each bound water, which is our estimate of its gain from outer waters. The lowest was given outer waters, as were any close second and any likely form with one or two more bound waters, which may last only among outer ones. The lowest of those was then taken, by that method and the potential's vibrations, or by DFT's own where those were in doubt. It's used in every method. The model with no outer waters uses the form from which that cluster was begun, which needn't be its own lowest. Except under its clusters, a species is described below as it is with no outer waters.", "outer_waters": "The learned potential searched about 250 arrangements of the outer waters on that form, and B3LYP-D4 relaxed the whole of the likeliest cluster in which the solute keeps its protons and ligands. Its vibrations are from one-sided differences of DFT's forces, less the potential's estimate of their anharmonic error. A solute X has the chemical potential of X(H₂O)₁₂, less that of (H₂O)₁₂ at a twelfth of the liquid's concentration. One minimum so stands for the liquid's many arrangements. Bound waters may come off as it relaxes, which leaves more than 12 outer ones, and those further ones are subtracted at water's own chemical potential. The solute's conformation isn't searched again among the waters, so it may keep an inner hydrogen bond that they would really open. A free ligand, or an ion with only water's ligands, usually has the mean of two or three independent searches. Any CCSD(T) value with outer waters is ωB97M-V's, plus what CCSD(T) changes in the reaction without them, in which each proton is for this counted as H₃O⁺ less H₂O. There is none if a species has another form among the waters.", "free_energies": "All methods share the terms for nuclear motion: a rigid rotor with B3LYP-D4's unscaled harmonic vibrations, from differences of its forces, with Grimme's free-rotor entropy for modes under about 100 cm⁻¹. Small imaginary wavenumbers, which waters' nearly free turns often give, count as real. The terms include the spin's multiplicity and the symmetry number, which for a complex and its clusters is that of its donors on the nearest ideal polyhedron, halved if it's chiral and its ligand isn't. A linear complex has the whole molecule's, if that is larger. Other forms, conformers and orbital degeneracy aren't counted. Solutes are at 1 mol/L, and water is the pure liquid.", "energies": "Final energies are single points by PySCF, in the def2-TZVPD basis with density fitting, in SMD's continuum of water at 25 °C, with SMD18's radii for Br and I and at least 2 Å for each metal. Elements past Kr have def2's scalar-relativistic core potentials, and there is no other relativity, no spin–orbit coupling and no counterpoise correction. The second continuum is C-PCM, with 1.2 times the van der Waals radii (1.32 Å for H, and at least 2.4 Å for metals) and no surface tensions. The values in a vacuum are on the same structures. There most ions with two or more negative charges don't bind their last electrons, which only the basis holds in. Open shells are unrestricted. Several fillings of the centre's open shell were tried where its levels lie close.", "water": "With outer waters, a water molecule's chemical potential is the step from (H₂O)₁₂ to (H₂O)₁₃, by the means of about 16 searches of each. Without them, it's that of one molecule in the continuum, at 55.34 mol/L.", "properties": "Charges, spins and Wiberg's bond orders are of ωB97M-V's orbitals in SMD, in intrinsic atomic orbitals that are built on the free atoms' Hartree–Fock orbitals. The frontier levels are that calculation's too, where the lowest empty one is often a diffuse state, and the dipole is about the centre of mass.", "tests": "Of 464 species that were searched again with twice the starts, 13 came out over 14 kJ/mol lower with outer waters, which is 2.5 powers of ten in a constant, and 13 as much higher. The largest fall was 25 kJ/mol. Of 925 searches of outer waters on ions that had several, 1 ended over 25 kJ/mol above their middle one, or the lower of two. Such a stray is left out, but wouldn't be noticed in a complex with a ligand, which nearly always has only one. In 189 reactions with no outer waters, ωB97M-V/def2-QZVPPD was 2.9 kJ/mol from the main method on average (4.2% of their free energies' mean size). In 189 reactions with no outer waters, ωB97M-V by Psi4 was 0.9 kJ/mol from the main method on average (1.3% of their free energies' mean size).", "runs": "The runs below include those on rival forms, whose warnings needn't apply to the forms that are used."}, "results": [{"model": "with 12 outer waters", "equation": "[Ru(H₂O)₆]³⁺ + C₇H₆N₂ ⇌ [Ru(C₇H₆N₂)(H₂O)₅]³⁺ + H₂O", "known_error": "Against 553 binding constants that were measured, or follow from measured constants, ωB97M-V's values with 12 outer waters were 2.5 powers of ten off on average (50% of their mean size), with a mean error of +1.8. The other methods' average misses were: PBE0-D3(BJ) 3.3, r²SCAN-D4 2.9, CCSD(T) 2.5 (on 131). Between like-charged cases that differ only in the ion or the ligand, the 2741 changes were off by 67% of their measured mean size, and 92% of the 1754 of a power of ten or more had the right sign. Within one oxidation state, the 2708 changes were off by 67% of their measured mean size, and 92% of the 1736 of a power of ten or more had the right sign. The check of ωB97M-V, whose marks were 2 powers of ten, 50% and 85%, was missed. For the 270 with a ligand that we class, like this one, as binding by one donor, the mean error was +0.3, with a standard deviation of 1.9. Too few have this case's charges or this ion or this ligand to give an error for those.", "scatter": "Independent searches of one solute's outer waters scatter by about 6 kJ/mol, which here is a standard deviation of about 1.3 in the value.", "log₁₀ K of binding": {"ωB97M-V": 9.5, "PBE0-D3(BJ)": 9.7, "r²SCAN-D4": 9.1}, "agreement": "The 3 methods agree in sign, and span 0.6, or 6% of ωB97M-V's value. They share the structures and the model of the water, whose errors aren't in that spread."}, {"model": "with no outer waters", "equation": "[Ru(H₂O)₆]³⁺ + C₇H₆N₂ ⇌ [Ru(C₇H₆N₂)(H₂O)₅]³⁺ + H₂O", "known_error": "Against 553 binding constants that were measured, or follow from measured constants, ωB97M-V's values with no outer waters were 9.3 powers of ten off on average (185% of their mean size), with a mean error of +9.3. The other methods' average misses were: PBE0-D3(BJ) 10.0, r²SCAN-D4 10.1, LC-ωPBE-D3(BJ) 10.4, CCSD(T) 9.1 (on 188). Between like-charged cases that differ only in the ion or the ligand, the 2741 changes were off by 121% of their measured mean size, and 93% of the 1754 of a power of ten or more had the right sign. Within one oxidation state, the 2708 changes were off by 120% of their measured mean size, and 93% of the 1736 of a power of ten or more had the right sign. The check of ωB97M-V, whose marks were 2 powers of ten, 50% and 85%, was missed. For the 270 with a ligand that we class, like this one, as binding by one donor, the mean error was +6.9, with a standard deviation of 5.1. Too few have this case's charges or this ion or this ligand to give an error for those.", "log₁₀ K of binding": {"ωB97M-V": 10.7, "PBE0-D3(BJ)": 11.8, "r²SCAN-D4": 11.6, "LC-ωPBE-D3(BJ)": 11.8}, "agreement": "The 4 methods agree in sign, and span 1.1, or 10% of ωB97M-V's value. They share the structures and the model of the water, whose errors aren't in that spread.", "in_another_continuum": {"ωB97M-V in C-PCM": 14.7}}], "free_energy's_parts_kJ_per_mol": {"ωB97M-V energy in a vacuum": -328.9, "ωB97M-V SMD solvation": 253.5, "B3LYP-D4 nuclear motion, with spin and symmetry": 14.0, "total with no outer waters": -61.4, "ωB97M-V change to the model with outer waters": 7.0, "total with 12 outer waters": -54.3}, "species": [{"species": "[Ru(H₂O)₆]³⁺", "spin": "doublet", "spins_tried": ["doublet"], "ωB97M-V_⟨S²⟩": 0.752, "coordination_number": 6, "shape": "octahedral", "bonds_to_the_centre": [{"donor": "H₂O", "B3LYP-D4_lengths_Å": [2.025, 2.026, 2.033, 2.034, 2.084, 2.084], "ωB97M-V_bond_orders": [0.41, 0.41, 0.41, 0.41, 0.35, 0.35]}], "ωB97M-V_charges_e": {"Ru": 1.47, "H₂O, on average": 0.26}, "ωB97M-V_spin_on_the_centre": 0.92, "most_positive_proton": {"on": "O", "ωB97M-V_charge_e": 0.459, "B3LYP-D4_bond_length_Å": 0.975}, "ωB97M-V_levels_eV": {"highest filled": -10.667, "lowest empty": -1.834}, "ωB97M-V_dipole_D": 0.03, "ωB97M-V_SMD_solvation_energy_kJ_per_mol": -1990.6, "B3LYP-D4_zero_point_energy_kJ_per_mol": 409.2, "symmetry_number": 24, "searched": {"relaxations by the learned potential": 396, "constitutions ranked by DFT": 6, "forms that DFT began to relax": 10}, "its_clusters_with_outer_waters": [{"hydrogen_bonds_given_to_the_outer_waters": 12, "hydrogen_bonds_taken_from_them": 2, "ωB97M-V_charge_on_them_e": 0.99, "B3LYP-D4_bonds_to_the_centre_Å": {"H₂O": [2.018, 2.02, 2.039, 2.05, 2.105, 2.11]}, "ωB97M-V_chemical_potential_less_that_with_no_outer_waters_kJ_per_mol": -108.7}, {"hydrogen_bonds_given_to_the_outer_waters": 12, "hydrogen_bonds_taken_from_them": 2, "ωB97M-V_charge_on_them_e": 0.98, "B3LYP-D4_bonds_to_the_centre_Å": {"H₂O": [2.026, 2.027, 2.041, 2.057, 2.096, 2.103]}, "ωB97M-V_chemical_potential_less_that_with_no_outer_waters_kJ_per_mol": -104.3}, {"hydrogen_bonds_given_to_the_outer_waters": 12, "hydrogen_bonds_taken_from_them": 2, "ωB97M-V_charge_on_them_e": 1.02, "B3LYP-D4_bonds_to_the_centre_Å": {"H₂O": [2.021, 2.027, 2.031, 2.058, 2.094, 2.121]}, "ωB97M-V_chemical_potential_less_that_with_no_outer_waters_kJ_per_mol": -104.6}]}, {"species": "C₇H₆N₂", "spin": "singlet", "the_ligands'_movable_protons_are_on": {"ring N": 1}, "most_positive_proton": {"on": "N", "ωB97M-V_charge_e": 0.364, "B3LYP-D4_bond_length_Å": 1.017}, "ωB97M-V_most_negative_donor's_charge_e": -0.49, "ωB97M-V_levels_eV": {"highest filled": -8.645, "lowest empty": 1.216}, "ωB97M-V_dipole_D": 5.38, "ωB97M-V_SMD_solvation_energy_kJ_per_mol": -44.0, "B3LYP-D4_zero_point_energy_kJ_per_mol": 311.4, "symmetry_number": 1, "searched": {"relaxations by the learned potential": 132, "constitutions ranked by DFT": 1, "forms that DFT began to relax": 1}, "its_clusters_with_outer_waters": [{"hydrogen_bonds_given_to_the_outer_waters": 1, "hydrogen_bonds_taken_from_them": 2, "ωB97M-V_charge_on_them_e": -0.07, "ωB97M-V_chemical_potential_less_that_with_no_outer_waters_kJ_per_mol": 14.3}, {"hydrogen_bonds_given_to_the_outer_waters": 1, "hydrogen_bonds_taken_from_them": 1, "ωB97M-V_charge_on_them_e": -0.07, "ωB97M-V_chemical_potential_less_that_with_no_outer_waters_kJ_per_mol": 15.7}, {"hydrogen_bonds_given_to_the_outer_waters": 1, "hydrogen_bonds_taken_from_them": 2, "ωB97M-V_charge_on_them_e": -0.07, "ωB97M-V_chemical_potential_less_that_with_no_outer_waters_kJ_per_mol": 17.4}]}, {"species": "[Ru(C₇H₆N₂)(H₂O)₅]³⁺", "spin": "doublet", "spins_tried": ["doublet"], "ωB97M-V_⟨S²⟩": 0.754, "coordination_number": 6, "shape": "octahedral", "opposite_each_other": ["H₂O and H₂O", "H₂O and H₂O", "H₂O and ring N of C₇H₆N₂"], "bonds_to_the_centre": [{"donor": "ring N of C₇H₆N₂", "B3LYP-D4_lengths_Å": [1.994], "ωB97M-V_bond_orders": [0.58]}, {"donor": "H₂O", "B3LYP-D4_lengths_Å": [2.046, 2.05, 2.088, 2.091, 2.094], "ωB97M-V_bond_orders": [0.39, 0.39, 0.32, 0.34, 0.34]}], "ωB97M-V_charges_e": {"Ru": 1.39, "C₇H₆N₂": 0.42, "H₂O, on average": 0.24}, "ωB97M-V_spin_on_the_centre": 0.91, "the_ligands'_movable_protons_are_on": {"ring N": 1}, "most_positive_proton": {"on": "O", "ωB97M-V_charge_e": 0.456, "B3LYP-D4_bond_length_Å": 0.974}, "ωB97M-V_levels_eV": {"highest filled": -9.188, "lowest empty": -1.911}, "ωB97M-V_dipole_D": 19.1, "ωB97M-V_SMD_solvation_energy_kJ_per_mol": -1750.3, "B3LYP-D4_zero_point_energy_kJ_per_mol": 658.4, "symmetry_number": 4, "searched": {"relaxations by the learned potential": 352, "constitutions ranked by DFT": 8, "forms that DFT began to relax": 14}, "B3LYP-D4_harmonic_wavenumbers_cm⁻¹": "43 64 91 94 111 138 153 163 168 178 186 191 201 214 220 231 237 254 288 316 381 419 436 437 439 445 468 473 524 542 562 587 604 614 641 651 670 753 773 784 794 797 801 836 894 895 908 914 986 1014 1028 1034 1122 1148 1159 1216 1265 1293 1328 1405 1452 1493 1517 1543 1592 1600 1601 1617 1627 1650 1676 3193 3204 3216 3241 3291 3575 3693 3695 3703 3708 3712 3773 3773 3774 3778 3790", "B3LYP-D4_atoms_Å": "Ru 0.000 0.000 0.000; C 4.223 0.161 0.138; C 5.484 -0.057 -0.418; C 5.513 -0.621 -1.693; C 4.325 -0.948 -2.381; C 3.067 -0.727 -1.820; C 3.029 -0.169 -0.537; N 1.962 0.191 0.298; C 2.497 0.713 1.410; N 3.830 0.705 1.354; H 6.395 0.206 0.121; H 6.476 -0.810 -2.172; H 4.392 -1.383 -3.380; H 2.155 -0.979 -2.358; H 1.929 1.089 2.258; O -0.291 1.851 0.935; O 0.204 0.883 -1.834; O 0.242 -1.859 -0.925; O -2.056 -0.198 -0.300; O -0.217 -0.878 1.840; H -0.446 -1.825 1.842; H 0.880 -2.455 -0.493; H 0.138 0.296 -2.610; H 0.017 2.618 0.420; H -2.643 0.484 0.072; H 4.445 1.048 2.092; H -1.218 2.043 1.165; H -0.816 -0.434 2.467; H -0.353 1.663 -2.007; H -0.588 -2.366 -0.991; H -2.367 -0.382 -1.204", "its_clusters_with_outer_waters": [{"hydrogen_bonds_given_to_the_outer_waters": 11, "hydrogen_bonds_taken_from_them": 1, "ωB97M-V_charge_on_them_e": 0.9, "B3LYP-D4_bonds_to_the_centre_Å": {"ring N of C₇H₆N₂": [2.009], "H₂O": [2.053, 2.062, 2.085, 2.09, 2.091]}, "ωB97M-V_chemical_potential_less_that_with_no_outer_waters_kJ_per_mol": -92.1}], "the_first_cluster's_B3LYP-D4_atoms_Å": "Ru 0.000 0.000 0.000; C 4.195 0.545 0.303; C 5.483 0.515 -0.240; C 5.590 0.123 -1.573; C 4.451 -0.224 -2.332; C 3.169 -0.191 -1.788; C 3.052 0.201 -0.448; N 1.942 0.331 0.391; C 2.406 0.739 1.577; N 3.736 0.874 1.570; H 6.357 0.785 0.356; H 6.576 0.083 -2.041; H 4.580 -0.526 -3.374; H 2.294 -0.463 -2.376; H 1.787 0.934 2.449; O -0.421 1.814 0.948; O 0.173 0.995 -1.787; O 0.489 -1.791 -0.962; O -2.024 -0.280 -0.415; O -0.210 -0.977 1.804; H -0.764 -1.808 1.773; H 1.277 -2.226 -0.529; H -0.141 0.477 -2.594; H -0.853 2.471 0.349; H -2.635 -0.544 0.332; H 4.314 1.178 2.380; H -0.934 1.704 1.788; H -0.628 -0.382 2.484; H -0.295 1.868 -1.771; H -0.219 -2.488 -0.937; H -2.233 -0.886 -1.184; O -4.022 0.486 3.591; H -4.298 0.026 4.426; H -4.602 1.258 3.505; O -0.699 -0.375 -3.840; H 0.001 -0.927 -4.222; H -1.343 -1.008 -3.442; O -2.514 -1.906 -2.454; H -2.232 -2.738 -2.004; H -3.434 -2.033 -2.732; O -3.749 -1.106 1.429; H -4.615 -1.289 1.034; H -3.918 -0.524 2.216; O -1.375 -3.738 -0.853; H -1.063 -4.645 -0.988; H -1.623 -3.656 0.102; O -1.378 0.930 3.278; H -2.346 0.811 3.464; H -0.982 1.283 4.089; O -1.262 3.204 -1.188; H -2.199 2.923 -1.349; H -1.193 4.140 -1.430; O 5.367 1.698 3.691; H 5.149 2.575 4.045; H 5.353 1.112 4.465; O -1.896 -3.041 1.704; H -1.982 -3.633 2.466; H -2.699 -2.460 1.700; O -3.591 1.883 -1.451; H -3.117 1.119 -1.059; H -4.286 2.101 -0.810; O 2.550 -3.009 0.236; H 2.430 -2.981 1.198; H 3.368 -2.511 0.078; O -4.755 -0.790 5.871; H -4.026 -0.868 6.508; H -5.042 -1.705 5.718"}], "run_times": ["a search by a learned potential (OrbMol-v2, with a cheap continuum), with single points by B3LYP-D4 in C-PCM water in PySCF, 4 runs (3 to 19 atoms): 18 to 195 s each on 8 vCPUs (AMD EPYC).", "relaxation of the likeliest forms by B3LYP-D4 in C-PCM water, in PySCF, 2 runs (19 atoms): 747 to 863 s each on 8 vCPUs (AMD EPYC).", "a search by a learned potential (OrbMol-v2, with a cheap continuum), with single points and forces by B3LYP-D4 in C-PCM water in PySCF, 3 runs (19 to 31 atoms): 160 to 1,416 s each on 8 vCPUs (AMD EPYC, Intel Xeon).", "relaxation of the likeliest forms by B3LYP-D4 in C-PCM water, in PySCF, 2 runs (3 to 15 atoms): 17 to 69 s each on 4 vCPUs (AMD EPYC).", "vibrations by B3LYP-D4 in C-PCM water, in PySCF, 2 runs (3 to 15 atoms): 5 to 430 s each on 4 vCPUs (AMD EPYC).", "def2-TZVPD single points in PySCF, in four functionals in SMD water, and in ωB97M-V also in C-PCM and a vacuum, 6 runs (3 to 19 atoms): 11 to 653 s each on 4 vCPUs (AMD EPYC, Intel Xeon).", "vibrations by B3LYP-D4 in C-PCM water, in PySCF (19 atoms): 388 s on 16 vCPUs (AMD EPYC).", "a search of outer waters by a learned potential (OrbMol-v2, with a cheap continuum), 7 runs (51 to 67 atoms): 809 to 1,941 s each on 32 vCPUs (AMD EPYC, Intel Xeon).", "relaxation with outer waters by B3LYP-D4 in C-PCM water, in PySCF, 6 runs (51 to 55 atoms): 860 to 1,447 s each on 16 vCPUs (AMD EPYC, Intel Xeon).", "vibrations with outer waters by B3LYP-D4 in C-PCM water, in PySCF, 21 runs (51 to 67 atoms): 1,119 to 4,591 s each on 32 vCPUs (AMD EPYC, Intel Xeon).", "def2-TZVPD single points in PySCF, in three functionals in SMD water, 6 runs (51 to 55 atoms): 798 to 2,246 s each on 16 vCPUs (AMD EPYC, Intel Xeon).", "relaxation of the likeliest forms by B3LYP-D4 in C-PCM water, in PySCF, 2 runs (31 atoms): 4,029 to 5,278 s each on 16 vCPUs (AMD EPYC).", "def2-TZVPD single points in PySCF, in four functionals in SMD water, and in ωB97M-V also in C-PCM and a vacuum, 3 runs (31 atoms): 1,539 to 1,695 s each on 8 vCPUs (AMD EPYC).", "vibrations by B3LYP-D4 in C-PCM water, in PySCF (31 atoms): 929 s on 32 vCPUs (AMD EPYC).", "relaxation with outer waters by B3LYP-D4 in C-PCM water, in PySCF (67 atoms): 3,006 s on 32 vCPUs (AMD EPYC).", "def2-TZVPD single points in PySCF, in three functionals in SMD water (67 atoms): 1,607 s on 32 vCPUs (AMD EPYC)."]}